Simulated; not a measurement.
{"formula": "WMoS4", "space_group": "P-6m2", "property": "point defect", "of": {"defect": "Mo on W's site"}, "method": {"name": "HSE06 supercell at one k-point, with the atoms held where r²SCAN+rVV10 left them after a search in PBEsol, and corrected for its size", "program": "VASP 6.6.1, with our DFT code for the band gap and the permittivities, and pydefect 0.10.1 for the correction", "known_error": "This sort of defect wasn't checked systematically, but donors' levels deeper than 0.1 eV were 0.3 eV from measured ones on average, and anion vacancies' 0.5 eV."}, "notes": ["Charges from +2 to −2 were calculated, in a supercell of 54 atoms whose images lie 9.5 Å apart. There, at one mean-value k-point, away from Γ, VASP relaxed 13 defect structures with PBEsol, and then, with r²SCAN+rVV10, the best at each charge that the defect held. A relaxation stops, often at its first step in the second functional, once it is predicted to gain under 4 meV more in the first or 8 meV in the second, and that gain is counted. One that runs out of steps may have up to 50 meV left. The size correction (after Kumagai and Oba) uses a static permittivity of 5.6 to 14.1 by axis.", "Where Mo has a partly filled d or f shell, its levels are less sure, since its structures and spins are r²SCAN's, and a hybrid too can misplace such a shell.", "An electron that might trap itself beside it wasn't sought. Only the nearest neighbours are listed, so longer bonds may be left out."], "caution": "The crystal's structure or ground state is in some doubt; see the notes after the results.", "values": {"host_band_gap_eV": 1.37, "stable_charges": [0], "transition_levels": []}, "structure": {"cell": {"a": 3.171, "c": 12.464}, "sites": [["W", "1a", 0, 0, 0], ["Mo", "1d", "1/3", "2/3", 0.5], ["S", "2g", 0, 0, 0.3751], ["S", "2h", "1/3", "2/3", 0.1253]], "relaxed_in": "r²SCAN+rVV10", "starting_structure": "a calculated one from the Alexandria database"}, "ground_state": {"method": "r²SCAN+rVV10", "program": "our DFT code", "energy_above_hull_meV_per_atom": 0, "magnetic_order": "none"}, "notes_on_the_results": {"notes": ["VASP then ran HSE06 on one of the defect's structures and on the perfect cell, with the atoms held. Those are the states that were stable in r²SCAN or might become so, and the hybrid hasn't tested any other charge. The valence-band top is the perfect cell's highest level, moved by r²SCAN's step from its k-point to the true top, and the gap of 1.4 eV is HSE06's by our DFT code. These values leave out spin–orbit coupling, which narrows the ground state's gap by 0.02 eV.", "The defect is neutral at every Fermi level, with no level found in the gap. No positive state was found to be stable in the gap. No negative state was found to be stable in the gap.", "Counting from the valence-band top, the study from r²SCAN+rVV10's energies, in the same gap, has no level in the gap.", "At a charge of 0, it has 6 S at 2.40 Å, where W had 6 S at 2.41 Å.", "The remaining notes are on the crystal's structure and ground state.", "The crystal's relaxation began in space group P3m1 with 6 atoms in the primitive cell, and ended within 0.03 Å of the higher symmetry of space group P-6m2.", "At its size, the gap in r²SCAN+rVV10 is typically 20 to 40% too narrow, by our tests, and can be under half the real one."]}, "run_times": {"this_property": ["Our DFT code, r²SCAN single point, 2 runs (6 atoms): 5 s (98 k-points) and 8 s (432 k-points) on 4 vCPUs (AMD EPYC).", "Our DFT code, r²SCAN single point with band energies, 3 runs (6 atoms, 225 k-points): from 5 s (bands at 17 k-points) to 13 s (bands at 179 k-points) on 4 vCPUs (AMD EPYC), summing to 24 s.", "Our DFT code, HSE06 single point with band energies (6 atoms, 225 k-points, bands at 1 k-point): 37 s on 16 vCPUs (AMD EPYC).", "Our DFT code, HSE06 single point (6 atoms, 225 k-points): 27 s on 16 vCPUs (AMD EPYC).", "Our DFT code, r²SCAN DFPT Γ-point phonons, permittivity and Born charges with their ground state (6 atoms, 225 k-points, 4,704-point non-uniform k-mesh for the field's response in a reduced basis): 7.6 min on 16 vCPUs (AMD EPYC).", "pydefect, finite-size charge corrections, 12 runs: 2 to 3 s each on 4 vCPUs (AMD EPYC), summing to 28 s.", "Its runs, timed or not, include those on the perfect crystal, and the semilocal search for the defect's structures."]}}